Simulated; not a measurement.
{"formula": "DyGa6", "space_group": "P4/nbm", "property": "orbital make-up of the electronic states", "method": {"name": "r²SCAN, with Löwdin's projections of the states", "program": "our DFT code", "known_error": "In our tests on 61 crystals, our DFT code and VASP agreed within 0.05 eV on a centre and 1 point on a share nine times in ten, but another choice of orbitals often changes a share by 10 to 60% of itself, and typically moves a centre by 0.1 eV, or by 0.3 for an early metal's d and 0.7 for a metal's p."}, "notes": ["Our DFT code projects the states on free atoms' orbitals, made orthogonal by Löwdin's method, and our own script averages over energy, so counts and shares are approximate.", "A shell's centre is the mean energy of the middle 80% of its filled states, over all its element's atoms, and its marks are the means around their 10% and 90% points. Its count includes its share of the bonds, so a formally empty shell has one too.", "Energies are from the Fermi level, and states are counted down to −17 eV. A shell may have gaps between its marks, so its centre is a mean and needn't be a level. Weight in a distant band can pull a mark far out, and the centre too.", "Densities of states are of both spins, and are converged to about 5%, except beside narrow peaks and in dips. Those at the Fermi level are averaged over about 0.1 eV, so beside a steep edge they take in its tail.", "The rest of the states lies in shells that aren't named, such as most elements' outer s, or in no orbital, as between the atoms. Most metals' empty p shells aren't projected on, so their neighbours' counts and shares take in part of that weight.", "The d shell of Dy is wide enough to take in part of the neighbours' states, so its weight in the filled states and at the Fermi level can be too high.", "The remaining notes are on the crystal's structure and ground state.", "Dy is calculated as trivalent, with its 4f electrons held in the core, so their moment and levels are left out. Its PAW file is pslibrary's, regenerated with an added f projector that was set by agreement with VASP."], "structure": {"origin_choice": 2, "cell": {"a": 5.918, "c": 7.497}, "sites": [["Dy", "2c", 0.75, 0.25, 0], ["Ga", "4g", 0.25, 0.25, 0.1613], ["Ga", "8m", 0.0644, 0.9356, 0.3498]], "relaxed_in": "r²SCAN", "starting_structure": "a calculated one from the Materials Project"}, "values": {"filled_shells": {"Dy 5d": {"electrons_per_atom": 2.2, "centre_eV": -2.64, "lower_mark_eV": -7.5, "upper_mark_eV": -0.5}, "Ga 4s": {"electrons_per_atom": 1.0, "centre_eV": -6.58, "lower_mark_eV": -10.4, "upper_mark_eV": -2.1}, "Ga 4p": {"electrons_per_atom": 2.0, "centre_eV": -3.94, "lower_mark_eV": -9.0, "upper_mark_eV": -1.1}}, "states_at_the_fermi_level_per_eV_per_atom": 0.14, "mean_states_per_eV_per_atom_in_ranges_from_the_fermi_level": {"−1.5 to 0 eV": 0.32, "−0.3 to 0 eV": 0.14, "0 to 0.3 eV": 0.14, "0 to 1.5 eV": 0.33}, "shares_at_the_fermi_level_percent": {"Ga 4p": 56, "Dy 5d": 24, "Ga 4s": 17, "the rest": 3}, "states_at_the_fermi_level_per_eV_per_atom_of_its_element": {"Dy 5d": 0.23, "Ga 4s": 0.029, "Ga 4p": 0.091}}, "ground_state": {"method": "r²SCAN", "program": "our DFT code", "energy_above_hull_meV_per_atom": 0, "magnetic_order_without_4f_moments": "none"}, "notes_on_the_results": {"notes": ["Within 1.5 eV of the Fermi level the density of states, per eV and atom and averaged over about 0.1 eV, is highest (0.59) at +1.30 eV. Within 1.5 eV of the Fermi level it is lowest (0.13) at +0.05 eV."]}, "run_times": {"this_property": ["Our DFT code, r²SCAN single point with density of states (14 atoms, 180 k-points, 1,089-point k-mesh for the density of states): 33 s on 16 vCPUs (AMD EPYC)."]}}